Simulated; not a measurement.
{"formula": "ThV2O7·2H2O", "space_group": "P-1", "property": "Bader charges", "method": {"name": "r²SCAN, with Bader's analysis of the density", "program": "our DFT code", "known_error": "In our tests on over 100 crystals, our DFT code's and VASP's mean charges of an element differed by 0.01 e in the median, and by about 0.3 e at most, in perchlorates, where our DFT code's match a calculation with all the electrons."}, "notes": ["Sites are numbered by element in the order of the structure's list, and are given only where an element's atoms differ by 0.05 e or more.", "A Bader charge is not an oxidation state: in a salt it's usually smaller, and in an alloy it also counts how the atoms share the space.", "Our own script averages the atoms' charges, and gives any maximum of the density on a bond between two like atoms of a non-metal or metalloid to those atoms.", "The values leave out spin–orbit coupling.", "The remaining notes are on the crystal's structure and ground state.", "In our tests on thirteen oxides of pentavalent V, the gap in r²SCAN was from 13% narrower than the measured one to 30% wider, and more often wider."], "values": {"mean_charges_e": {"Th": 2.94, "V": 2.28, "O": -1.12, "H": 0.64}, "charges_of_unlike_sites_e": {"O1": -1.13, "O2": -1.14, "O3": -1.1, "O4": -1.1, "O5": -1.24, "O6": -1.02, "O7": -1.28, "O8": -0.97, "O9": -1.07}, "mean_basin_volumes_Å3": {"Th": 16.8, "V": 7.7, "O": 16.6, "H": 1.8}}, "structure": {"cell": {"a": 7.037, "b": 7.413, "c": 7.7, "alpha": 77.89, "beta": 74.78, "gamma": 85.45}, "sites": [["Th", "2i", 0.1451, 0.2551, 0.4153], ["V", "2i", 0.2277, 0.7926, 0.2071], ["V", "2i", 0.2925, 0.8371, 0.756], ["O", "2i", 0.1107, 0.5964, 0.3394], ["O", "2i", 0.1206, 0.9524, 0.3399], ["O", "2i", 0.1561, 0.702, 0.6846], ["O", "2i", 0.1681, 0.8438, 0.9912], ["O", "2i", 0.2013, 0.3169, 0.0656], ["O", "2i", 0.2936, 0.0445, 0.6225], ["O", "2i", 0.3135, 0.3964, 0.5915], ["O", "2i", 0.4664, 0.7733, 0.1785], ["O", "2i", 0.4773, 0.2515, 0.2587], ["H", "2i", 0.0972, 0.2866, 0.0164], ["H", "2i", 0.2694, 0.5141, 0.6314], ["H", "2i", 0.327, 0.284, 0.9854], ["H", "2i", 0.401, 0.3294, 0.6648]], "relaxed_in": "r²SCAN", "starting_structure": "a measured one from the Crystallography Open Database"}, "ground_state": {"method": "r²SCAN", "program": "our DFT code", "energy_above_hull_meV_per_atom": 0, "magnetic_order": "none"}, "run_times": {"this_property": ["Our DFT code, r²SCAN single point with Bader charges (32 atoms, 112 k-points): 21 s on 16 vCPUs (AMD EPYC)."]}}